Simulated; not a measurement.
{"formula": "ZrB2", "space_group": "P6/mmm", "property": "the elastic constants, and the bulk, shear and Young's moduli", "method": {"name": "small strains, starting from the crystal as relaxed in r²SCAN+rVV10", "program": "our DFT code", "run_in": "r²SCAN+rVV10", "as_run": ["Our DFT code strained the relaxed crystal, in r²SCAN+rVV10."], "in_general": "The cell is strained slightly along each independent direction, its atoms are relaxed, and the elastic constants are read from the stresses, in the ground state's own method and magnetic order. The moduli are Hill's means for a dense polycrystal at 0 K. They say how a perfect crystal gives at first, and nothing of when it yields or breaks. Our DFT code, VASP or ABINIT gives the forces and stresses, and our own scripts fit the constants to them. Outside our DFT code they also relax the atoms, and they correct VASP's stress for its cutoff."}, "notes": ["Our DFT code strained the relaxed crystal, in r²SCAN+rVV10."], "structure": {"cell": {"a": 3.164, "c": 3.544}, "sites": [["Zr", "1a", 0, 0, 0], ["B", "2d", "1/3", "2/3", 0.5]], "relaxed_in": "r²SCAN+rVV10", "starting_structure": "a measured one from the Crystallography Open Database"}, "values": {"bulk_modulus_in_GPa": 246, "shear_modulus_in_GPa": 241, "Young's_modulus_in_GPa": 544}, "notes_on_the_results": {"notes": ["Elastic constants in GPa (atoms relaxed under strains of about 2%, x along a and y in the plane of a and b): C₁₁ = 583, C₁₂ = 55.2, C₁₃ = 124, C₃₃ = 446, C₄₄ = 260.", "A polycrystal, by Hill's mean: bulk modulus 246 GPa, shear modulus 241 GPa, Young's modulus 544 GPa, Poisson's ratio 0.13."]}, "run_times": {"this_calculation": ["Our DFT code, r²SCAN+rVV10 relaxation in a fixed cell for the elastic constants, 4 runs (3 atoms, 11,109 k-points): from 3 s (1 step) to 36 s (3 steps) on 16 vCPUs, summing to 77 s."]}}